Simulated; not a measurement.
{"formula": "CsNaSnF6", "space_group": "P312", "property": "electric field gradients and quadrupole couplings", "method": {"name": "r²SCAN", "program": "dft", "known_error": "In our tests on 74 crystals, 83 quadrupole couplings of various elements lay typically 10% from the measured ones, and within 25% four times in five, though small ones can be far off."}, "notes": ["The gradients are for atoms at rest. Vzz is the tensor's principal value of largest size. A coupling is the size of eQVzz/h, for the isotope's tabulated quadrupole moment Q (Stone, IAEA, INDC(NDS)-0833, 2021).", "Spin–orbit coupling is left out, which can move the gradients at and beside Sn. In our tests it moved some heavy elements' by next to nothing, and Bi's in Bi₂Se₃ by over half.", "The remaining notes are on the crystal's structure and ground state.", "The gap of a halide in r²SCAN is typically 25 to 35% too narrow, by our tests."], "values": {"sites": {"Cs": {"Vzz_1e21_V_per_m2": -6.44, "asymmetry": 0.0, "isotope": "133Cs", "quadrupole_coupling_size_MHz": 0.534, "highest_NQR_line_MHz": 0.114}, "Na": {"Vzz_1e21_V_per_m2": 0.58, "asymmetry": 0.0, "Vzz_axis": "along c", "isotope": "23Na", "quadrupole_coupling_size_MHz": 1.45, "highest_NQR_line_MHz": 0.726}, "Sn": {"Vzz_1e21_V_per_m2": 1.08, "asymmetry": 0.0}, "F": {"Vzz_1e21_V_per_m2": 10.7, "asymmetry": 0.05}}}, "structure": {"cell": {"a": 5.815, "c": 6.305}, "sites": [["Cs", "1a", 0, 0, 0], ["Na", "1d", "1/3", "2/3", 0.5], ["Sn", "1f", "2/3", "1/3", 0.5], ["F", "6l", 0.4007, 0.0415, 0.6784]], "relaxed_in": "r²SCAN", "starting_structure": "a calculated one from the Alexandria database"}, "ground_state": {"method": "r²SCAN", "program": "dft", "energy_above_hull_meV_per_atom": 25, "magnetic_order": "none"}, "notes_on_the_results": {"notes": ["The remaining notes are on the crystal's structure and ground state.", "The crystal lies 25 meV per atom above another structure of this formula, a measured one (COD 1534509) in space group Pbcn."]}, "run_times": {"this_property": ["r²SCAN single point with electric field gradients (9 atoms, 294 k-points): 12 s on 4 vCPUs (Intel Xeon)."]}}